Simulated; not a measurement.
{"formula": "CuWO4", "space_group": "P-1", "property": "a calculation that gave no result", "of": {"calculation": "a search for hops corrected by DFT", "settings": {"ion": "Cu", "by": "interstitial", "directions": 3}}, "method": {"name": "a search for hops corrected by DFT, for the crystal as relaxed in r²SCAN", "program": "UPET 0.3.1, and the DFT code"}, "notes": ["The remaining notes are on the crystal's structure and ground state.", "r²SCAN can choose the wrong magnetic order, or give one to a crystal that really has none."], "caution": "The crystal's structure or ground state is in some doubt; see the notes after the results.", "structure": {"cell": {"a": 4.72, "b": 4.874, "c": 5.874, "alpha": 87.78, "beta": 82.03, "gamma": 86.96}, "sites": [["Cu", "2i", 0.0065, 0.2476, 0.3447], ["W", "2i", 0.4779, 0.2551, 0.8279], ["O", "2i", 0.2348, 0.9036, 0.3806], ["O", "2i", 0.2491, 0.4297, 0.649], ["O", "2i", 0.2832, 0.9485, 0.911], ["O", "2i", 0.2858, 0.4289, 0.1206]], "relaxed_in": "r²SCAN", "starting_structure": "a measured one from the Crystallography Open Database"}, "ground_state": {"method": "r²SCAN", "program": "dft", "energy_above_hull_meV_per_atom": 4, "magnetic_order": "antiferromagnetic"}, "notes_on_the_results": {"notes": ["No barrier is given for interstitial Cu in all three directions, since DFT didn't settle the saddle in 10 steps from the learned potential's structure. The search ran in the learned potential PET-OMat, in a supercell of 96 atoms that repeats every 10.4 Å, with the crystal's lattice held. The interstitial is made by adding Cu²⁺, against a uniform background charge. As the potential relaxes it in this supercell, without DFT, the interstitial can rest in several forms. Form A is at (0.49, 0.23, 0.39), with 6 O at 1.98 to 2.30 Å, 3 W at 2.79 to 2.89 Å and 2 Cu at 2.61 Å. Form B, which is 0.03 eV higher, is at (0.00, 0.77, 0.09), with 4 O at 1.87 to 1.99 Å, 2 more O at 2.36 to 2.43 Å, 2 W at 2.61 to 2.75 Å and 3 Cu at 2.75 to 2.95 Å. Form C, which is 0.29 eV higher, is at (0.00, 0.50, 0.00), with 4 O at 1.87 to 2.01 Å, 2 more O at 2.52 to 2.57 Å, 4 W at 2.78 to 3.25 Å and 2 Cu at 2.56 Å. In r²SCAN, form B is the lowest, and form A is 0.46 eV higher. Energies are counted from the interstitial's lowest form, and the potential's values, in the same supercell, are in brackets. Those values, all of the potential's other figures below and the lengths of the hops come from structures that the potential relaxed and DFT didn't. The potential's figures are counted from its own lowest form, which it puts 0.03 eV below the one that is lowest in r²SCAN. The interstitial's hops calculated in r²SCAN are one from form B to form C, of 1.40 Å in the bc plane, with its saddle at 0.62 eV (0.42); one from form A to form C, in which 2 atoms move together, by 2.34 and 2.32 Å, at 0.99 eV (0.58); one from form B to form B, of 2.48 Å in the bc plane, at 1.12 eV (0.56); one from form A to form A, in which 2 atoms move together, by 2.43 and 2.32 Å, at 1.37 eV (0.41). DFT's steps broke off before they had settled the saddle at 1.37 eV, so that energy is only the last step's, and is no result. The potential's own energies, on structures that it relaxed and DFT didn't, give 0.58 eV in this supercell. DFT has no energy for the saddle that limits the path, so none of its figures counts as a value. For such a defect a potential can be much farther from DFT than for a simple ion in a salt. In the supercell the potential has 0.41 eV for the saddle that limits its own easiest path, and on the same structures, with no atom moved, a second potential, MACE-MPA-0, has 0.21 eV.", "The remaining notes are on the crystal's structure and ground state.", "Without a U, the gap in r²SCAN of a compound with moments on an open d shell can be several times too narrow."]}, "run_times": {"this_calculation": ["The learned potential PET-OMat, relaxations and nudged elastic bands for an interstitial's hops, then single points of the smaller cell in MACE-MPA-0 (97 atoms, at least 31 paths, minima and saddles relaxed again with 289 atoms): 75 min on 16 vCPUs (Intel Xeon).", "The learned potential PET-OMat, finite-difference Hessian to precondition DFT's steps, 6 runs (97 atoms): 52 to 74 s each on 4 vCPUs, summing to 6.4 min.", "r²SCAN single point, 36 runs (97 atoms, 1 k-point, spin-polarised, charged cell): 23 to 53 s each on 16 vCPUs (AMD EPYC), summing to 18 min.", "Together these used 25 vCPU-hours."]}}